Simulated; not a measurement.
{"formula": "CaCu5Al7", "space_group": "Imm2", "property": "surface energy and work function", "of": {"face": "(1 1 0)", "terminations": ["half a plane of Al, with Al at 0.27 Å and Cu3Al at 0.93 Å beneath it as cut", "half a plane of Al, with CaCu2Al2 at 1.26 Å beneath it as cut"]}, "method": {"name": "r²SCAN on a slab", "program": "dft", "known_error": "In our r²SCAN tests, work functions were 0.2 eV too low on average and up to 0.7 (37 faces of 16 crystals), and five elements' mean surface energies within 21% of measurement; compounds' are untested."}, "notes": ["The surface stress is rough: in our test on one face of a metal, it went from 0.8 to 1.9 N/m with the mesh and the thickness.", "The cut leaves half of one plane on each side, and a face that ends in a whole plane can have very different values.", "The cut breaks 19.5 Al–Al (2.75 to 3.17 Å), 19.5 Cu–Al (2.50 to 2.74 Å), 9.2 Ca–Al (3.03 to 3.23 Å), 6.9 Ca–Cu (3.21 to 3.33 Å) and 6.9 Cu–Cu (2.53 to 2.56 Å) bonds per nm², for the two new faces together.", "The slab's two sides differ, so its energy and stress are their means, and any pair of numbers is in the order of the terminations.", "The slab is bare and stoichiometric. A learned potential (PET-OMat) chose its cut and starting positions, from which r²SCAN relaxed it, with its middle held. A reconstruction may have been missed, and no other thickness was tried."], "structure": {"cell": {"a": 5.082, "b": 8.704, "c": 8.655}, "sites": [["Ca", "2a", 0, 0, 0], ["Cu", "2b", 0, 0.5, 0.274], ["Cu", "8e", 0.2486, 0.2523, 0.7499], ["Al", "2a", 0, 0, 0.3517], ["Al", "2a", 0, 0, 0.6561], ["Al", "2b", 0, 0.5, 0.7303], ["Al", "4d", 0, 0.2882, 0.4946], ["Al", "4d", 0, 0.3484, 0.0099]], "relaxed_in": "r²SCAN", "starting_structure": "a calculated one from the Alexandria database", "slab": {"atoms": 78, "thickness_A": 13.2, "surface_cell": {"a": 6.64, "b": 13.29, "gamma": 81.3}}}, "values": {"mean_surface_energy_J_per_m2": 1.38, "work_function_eV": [4.35, 3.9], "mean_tensile_surface_stress_averaged_over_directions_N_per_m": 0.8, "outer_atoms_move_out_from_slab_middle_A": [{"Al": -0.25}, {"Al": -0.12}]}, "ground_state": {"method": "r²SCAN", "program": "dft", "energy_above_hull_meV_per_atom": 0, "magnetic_order": "none"}, "notes_on_the_results": {"notes": ["Another cut of this face gives 1.38 J/m², as the mean of its two sides."]}, "run_times": {"this_property": ["The learned potential PET-OMat, first guess at the structure, which DFT may not use (13 atoms): 11 s on 4 vCPUs (AMD EPYC).", "The learned potential PET-OMat, screening and relaxations of candidate slabs, 4 runs (at most 112 atoms): from 47 s (1 face) to 3.7 min (12 faces) on 16 vCPUs, summing to 6.7 min.", "r²SCAN relaxation in a fixed cell, 6 runs (cell with vacuum): from 47 s (39 atoms, 36 k-points, 4 steps) to 7.6 min (78 atoms, 20 k-points, 6 steps) on 16 vCPUs, summing to 15 min.", "r²SCAN single point, 11 runs: from 20 s (13 atoms, 11×11×11 k-mesh) to 6.9 min (78 atoms, 45 k-points, cell with vacuum) on 16 vCPUs, summing to 20 min.", "Together these used 11 vCPU-hours.", "These runs were for 6 cuts of its faces together."]}}